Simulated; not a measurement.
{"formula": "CaNi4B", "space_group": "P6/mmm", "property": "surface energy and work function", "of": {"face": "(1 0 -1 0)", "terminations": ["NiB, with 4 Ni at 0.72 Å beneath it as cut", "Ca2Ni2, with NiB at 1.44 Å beneath it as cut"]}, "method": {"name": "r²SCAN on a slab", "program": "dft", "known_error": "In our r²SCAN tests, work functions were 0.2 eV too low on average and up to 0.7 (37 faces of 16 crystals), and five elements' mean surface energies within 21% of measurement; compounds' are untested."}, "notes": ["The slab has no spin, so any moment that Ni would take up at the face is left out.", "The surface stress is rough: in our test on one face of a metal, it went from 0.8 to 1.9 N/m with the mesh and the thickness.", "The cut breaks 32.5 Ca–Ni (2.86 to 3.20 Å), 20.7 Ni–Ni (2.46 to 2.88 Å), 8.9 Ca–B (2.88 Å) and 5.9 Ni–B (2.00 Å) bonds per nm², for the two new faces together.", "The slab's two sides differ, so its energy and stress are their means, and any pair of numbers is in the order of the terminations.", "The slab is bare and stoichiometric. A learned potential (PET-OMat) chose its cut and starting positions, from which r²SCAN relaxed it, with its middle held. A reconstruction may have been missed, and no other thickness was tried."], "values": {"mean_surface_energy_J_per_m2": 1.92, "work_function_eV": [5.27, 3.5], "mean_tensile_surface_stress_averaged_over_directions_N_per_m": 1.3, "outer_atoms_move_out_from_slab_middle_A": [{"Ni": -0.39, "B": -0.15}, {"Ni": -0.1, "Ca": {"least": -0.14, "greatest": 0.21}}]}, "structure": {"cell": {"a": 4.995, "c": 6.776}, "sites": [["Ca", "1a", 0, 0, 0], ["Ca", "1b", 0, 0, 0.5], ["Ni", "2c", "1/3", "2/3", 0], ["Ni", "6i", 0.5, 0, 0.2946], ["B", "2d", "1/3", "2/3", 0.5]], "relaxed_in": "r²SCAN", "starting_structure": "a measured one from the Crystallography Open Database", "slab": {"atoms": 36, "thickness_A": 13.0, "surface_cell": {"a": 4.99, "b": 6.78, "gamma": 90.0}}}, "ground_state": {"method": "r²SCAN", "program": "dft", "energy_above_hull_meV_per_atom": 0, "magnetic_order": "none"}, "run_times": {"this_property": ["The learned potential PET-OMat, first guess at the structure, which DFT may not use (12 atoms): 9 s on 4 vCPUs (AMD EPYC).", "The learned potential PET-OMat, screening and relaxations of candidate slabs, 3 runs (at most 112 atoms): from 86 s (1 face) to 4.1 min (12 faces) on 16 vCPUs (AMD EPYC), summing to 7.7 min.", "r²SCAN relaxation in a fixed cell, 4 runs (cell with vacuum): from 29 s (24 atoms, 64 k-points, 5 steps) to 2.0 min (72 atoms, 20 k-points, 4 steps) on 16 vCPUs (AMD EPYC), summing to 5.3 min.", "r²SCAN single point, 5 runs: from 62 s (12 atoms, 2,178 k-points) to 2.6 min (72 atoms, 42 k-points, cell with vacuum) on 16 vCPUs, summing to 7.9 min.", "r²SCAN single point, 3 runs: from 24 s (12 atoms, 1,210 k-points) to 96 s (12 atoms, 1,320 k-points) on 4 vCPUs (AMD EPYC), summing to 2.9 min.", "Together these used 5.8 vCPU-hours.", "These runs were for 4 cuts of its faces together."]}}